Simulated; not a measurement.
{"series": "Permittivity and gap: rutile TiO₂ with 1 Hf for Ti in 8 formula units, as a (101) film clamped to the lattice of an electrode", "what_changes": "the electrode", "about": "These values are gathered from the members' own records, and the series may have further members that aren't given here. A pair of members is compared in the methods that have both. The methods disagree on it if two put it in opposite orders, each by more than any stated margin, and it's otherwise too close to tell if one is within that margin. Signs are counted likewise. A percentage is null where the mean size is within the margin. Agreement between methods doesn't show that they're right.", "quantities": [{"quantity": "1000 over the static permittivity normal to the film", "methods_and_checks": ["DFT in VASP at 0 K, in small ordered cells, from structures that the learned potential PET-MAD proposed. Each functional has its own relaxations. A ferroelectric cell's permittivity is that of one frozen domain. So a dopant or strain that makes it more polar can lower it here, and yet raise it at room temperature, by bringing the Curie point nearer. No such permittivity has a check against measurements. Of the checks against measurements that bear on such cells, r²SCAN+rVV10 passed 1 and missed 4, as the members' records say. It missed the check of changes with doping and alloying. A doped cell is one arrangement in one shape of cell, either of which can decide the sign of a change. Undoped rutile TiO₂ is much too soft here. Its permittivity in r²SCAN+rVV10 is about 270 along a and 440 along c, against a measured 90 and 167 at room temperature, and 115 and 251 at 4 K (Samara and Peercy). So it probably turns polar too readily with strain or dopants. In PBEsol even the stress-free crystal distorts, by its vibration at (½, ½, ¼), which the real one doesn't."], "members": [{"member": "IrO₂", "note": "Its own record lists a doubt.", "r²SCAN+rVV10": 2.9, "LDA": 2.9}, {"member": "MoO₂", "note": "By formal charges, its ions' shifts give a polarisation in µC/cm² of 6.2 in r²SCAN+rVV10, 6.5 in PBEsol and 4.6 in the LDA. Its own record lists a doubt.", "r²SCAN+rVV10": 6.8, "PBEsol": 6.3, "LDA": 6.6}, {"member": "RuO₂", "note": "Its own record lists a doubt.", "r²SCAN+rVV10": 2.5, "LDA": 2.5}, {"member": "SnO₂", "note": "By formal charges, its ions' shifts give a polarisation in µC/cm² of 6.8 in r²SCAN+rVV10, 7.7 in PBEsol and 6 in the LDA. Its own record lists a doubt.", "r²SCAN+rVV10": 7.0, "PBEsol": 7.9, "LDA": 7.6}]}, {"quantity": "1000 over the mean static permittivity", "methods_and_checks": ["DFT in VASP at 0 K, in small ordered cells, from structures that the learned potential PET-MAD proposed. Each functional has its own relaxations. A ferroelectric cell's permittivity is that of one frozen domain. So a dopant or strain that makes it more polar can lower it here, and yet raise it at room temperature, by bringing the Curie point nearer. No such permittivity has a check against measurements. Of the checks against measurements that bear on such cells, r²SCAN+rVV10 passed 1 and missed 4, as the members' records say. It missed the check of changes with doping and alloying. A doped cell is one arrangement in one shape of cell, either of which can decide the sign of a change. Undoped rutile TiO₂ is much too soft here. Its permittivity in r²SCAN+rVV10 is about 270 along a and 440 along c, against a measured 90 and 167 at room temperature, and 115 and 251 at 4 K (Samara and Peercy). So it probably turns polar too readily with strain or dopants. In PBEsol even the stress-free crystal distorts, by its vibration at (½, ½, ¼), which the real one doesn't."], "members": [{"member": "IrO₂", "note": "Its own record lists a doubt.", "r²SCAN+rVV10": 4.6, "PBEsol": 4.1, "LDA": 4.4}, {"member": "MoO₂", "note": "By formal charges, its ions' shifts give a polarisation in µC/cm² of 6.2 in r²SCAN+rVV10, 6.5 in PBEsol and 4.6 in the LDA. Its own record lists a doubt.", "r²SCAN+rVV10": 7.5, "PBEsol": 7.7, "LDA": 6.2}, {"member": "RuO₂", "note": "Its own record lists a doubt.", "r²SCAN+rVV10": 4.3, "PBEsol": 3.7, "LDA": 4.0}, {"member": "SnO₂", "note": "By formal charges, its ions' shifts give a polarisation in µC/cm² of 6.8 in r²SCAN+rVV10, 7.7 in PBEsol and 6 in the LDA. Its own record lists a doubt.", "r²SCAN+rVV10": 7.9, "PBEsol": 10.1, "LDA": 8.0}], "agreement": {"margin": 0.3, "all methods": {"on_each_member's_sign": {"agree": 4, "disagree": 0}, "on_each_pair's_order": {"agree": 5, "disagree": 0, "too_close_to_tell": 1}}, "PBEsol against r²SCAN+rVV10": {"on_each_member's_sign": {"agree": 4, "disagree": 0}, "on_each_pair's_order": {"agree": 5, "disagree": 0, "too_close_to_tell": 1}, "mean_difference": 0.325, "mean_absolute_difference_as_percent_of_the_mean_size": 14.4, "mean_absolute_difference_in_changes_between_members_as_percent_of_their_mean_size": 66.4}, "LDA against r²SCAN+rVV10": {"on_each_member's_sign": {"agree": 4, "disagree": 0}, "on_each_pair's_order": {"agree": 5, "disagree": 0, "too_close_to_tell": 1}, "mean_difference": -0.425, "mean_absolute_difference_as_percent_of_the_mean_size": 7.8, "mean_absolute_difference_in_changes_between_members_as_percent_of_their_mean_size": 31.4}}}, {"quantity": "the permittivity between fields of ±1 MV/cm normal to the film", "methods_and_checks": ["DFT in VASP at 0 K, in small ordered cells, from structures that the learned potential PET-MAD proposed. Each functional has its own relaxations. Of the checks against measurements that bear on such cells, r²SCAN+rVV10 passed none and missed 1, as the members' records say. A doped cell is one arrangement in one shape of cell, either of which can decide the sign of a change."], "members": [{"member": "IrO₂", "note": "Its own record lists a doubt.", "r²SCAN+rVV10": 246.0, "PBEsol": 299.0, "LDA": 215.0}, {"member": "MoO₂", "note": "Its own record lists a doubt.", "r²SCAN+rVV10": 154.0, "PBEsol": 164.0, "LDA": 154.0}, {"member": "RuO₂", "note": "Its own record lists a doubt.", "r²SCAN+rVV10": 245.0, "PBEsol": 299.0, "LDA": 216.0}, {"member": "SnO₂", "note": "Its own record lists a doubt.", "r²SCAN+rVV10": 138.0, "PBEsol": 125.0, "LDA": 129.0}], "agreement": {"margin": 6.5, "all methods": {"on_each_member's_sign": {"agree": 4, "disagree": 0}, "on_each_pair's_order": {"agree": 5, "disagree": 0, "too_close_to_tell": 1}}, "PBEsol against r²SCAN+rVV10": {"on_each_member's_sign": {"agree": 4, "disagree": 0}, "on_each_pair's_order": {"agree": 5, "disagree": 0, "too_close_to_tell": 1}, "mean_difference": 26.0, "mean_absolute_difference_as_percent_of_the_mean_size": 16.6, "mean_absolute_difference_in_changes_between_members_as_percent_of_their_mean_size": 58.8}, "LDA against r²SCAN+rVV10": {"on_each_member's_sign": {"agree": 4, "disagree": 0}, "on_each_pair's_order": {"agree": 5, "disagree": 0, "too_close_to_tell": 1}, "mean_difference": -17.2, "mean_absolute_difference_as_percent_of_the_mean_size": 8.8, "mean_absolute_difference_in_changes_between_members_as_percent_of_their_mean_size": 27.2}}}, {"quantity": "the gap, in eV", "methods_and_checks": ["DFT in VASP at 0 K, in small ordered cells, from structures that the learned potential PET-MAD proposed. Each functional has its own relaxations, but for the hybrids and any G₀W₀, which are on the r²SCAN+rVV10 structures. Of the checks against measurements that bear on such cells, HSE06 passed 1 and missed none, as the members' records say. A doped cell is one arrangement in one shape of cell, either of which can decide the sign of a change."], "members": [{"member": "IrO₂", "note": "Its own record lists a doubt.", "r²SCAN+rVV10": 2.35, "PBEsol": 1.97, "LDA": 1.95, "HSE06": 3.54, "dielectric-dependent hybrid": 3.21}, {"member": "MoO₂", "note": "Its own record lists a doubt.", "r²SCAN+rVV10": 2.49, "PBEsol": 2.16, "LDA": 2.07, "HSE06": 3.67, "dielectric-dependent hybrid": 3.46}, {"member": "RuO₂", "note": "Its own record lists a doubt.", "r²SCAN+rVV10": 2.35, "PBEsol": 1.97, "LDA": 1.95, "HSE06": 3.54, "dielectric-dependent hybrid": 3.2}, {"member": "SnO₂", "note": "Its own record lists a doubt.", "r²SCAN+rVV10": 2.49, "PBEsol": 2.23, "LDA": 2.11, "HSE06": 3.68, "dielectric-dependent hybrid": 3.48}], "agreement": {"margin": 0.02, "all methods": {"on_each_member's_sign": {"agree": 4, "disagree": 0}, "on_each_pair's_order": {"agree": 4, "disagree": 0, "too_close_to_tell": 2}}, "PBEsol against r²SCAN+rVV10": {"on_each_member's_sign": {"agree": 4, "disagree": 0}, "on_each_pair's_order": {"agree": 4, "disagree": 0, "too_close_to_tell": 2}, "mean_difference": -0.338, "mean_absolute_difference_as_percent_of_the_mean_size": 13.9, "mean_absolute_difference_in_changes_between_members_as_percent_of_their_mean_size": 73.2}, "LDA against r²SCAN+rVV10": {"on_each_member's_sign": {"agree": 4, "disagree": 0}, "on_each_pair's_order": {"agree": 4, "disagree": 0, "too_close_to_tell": 2}, "mean_difference": -0.4, "mean_absolute_difference_as_percent_of_the_mean_size": 16.5, "mean_absolute_difference_in_changes_between_members_as_percent_of_their_mean_size": 21.4}, "HSE06 against r²SCAN+rVV10": {"on_each_member's_sign": {"agree": 4, "disagree": 0}, "on_each_pair's_order": {"agree": 4, "disagree": 0, "too_close_to_tell": 2}, "mean_difference": 1.19, "mean_absolute_difference_as_percent_of_the_mean_size": 49.1, "mean_absolute_difference_in_changes_between_members_as_percent_of_their_mean_size": 5.4}, "dielectric-dependent hybrid against r²SCAN+rVV10": {"on_each_member's_sign": {"agree": 4, "disagree": 0}, "on_each_pair's_order": {"agree": 4, "disagree": 0, "too_close_to_tell": 2}, "mean_difference": 0.917, "mean_absolute_difference_as_percent_of_the_mean_size": 37.9, "mean_absolute_difference_in_changes_between_members_as_percent_of_their_mean_size": 94.6}}}]}